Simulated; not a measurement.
{"formula": "B4C", "space_group": "Cm", "property": "relaxed structure and ground state", "method": {"name": "r²SCAN", "program": "dft", "in_general": "The crystal is relaxed with density functional theory in a plane-wave PAW code, using r²SCAN, a meta-GGA functional, with spin. DFT starts from a learned potential's guess (PET-MAD or PET-OMat) where that lies near the starting structure, and from the starting structure too where the guess goes far. A few collinear magnetic orders are tried wherever a moment survives, and the relaxation keeps the starting symmetry unless such an order lowers it. All this is at 0 K, for perfectly ordered crystals, without zero-point energy, spin–orbit coupling, a Hubbard U or long-range dispersion forces.", "caveats": ["Real boron carbide has mostly B₁₁C icosahedra and C–B–C chains, and is rhombohedral because the C takes different places in different icosahedra. In this ordered monoclinic model it always takes the same."]}, "values": {"volume_Å3_per_atom": 7.22, "density_g_per_cm3": 2.54, "formation_energy_eV_per_atom": -0.127, "cohesive_energy_eV_per_atom": 6.6, "band_gap_eV": 3.22, "least_direct_gap_eV": 3.48, "magnetic_order": "none"}, "structure": {"cell": {"a": 8.753, "b": 5.594, "c": 5.045, "beta": 118.8}, "sites": [["B", "2a", 0, 0, 0], ["B", "2a", 0.1852, 0, 0.6568], ["B", "2a", 0.3834, 0, 0.6312], ["B", "2a", 0.6939, 0, 0.8083], ["B", "4b", 0.0249, 0.1625, 0.324], ["B", "4b", 0.1327, 0.2568, 0.1185], ["B", "4b", 0.2509, 0.2543, 0.5141], ["B", "4b", 0.3566, 0.161, 0.304], ["C", "2a", 0.1965, 0, 0.9944], ["C", "2a", 0.5729, 0, 0.9232], ["C", "2a", 0.8177, 0, 0.701]], "relaxed_in": "r²SCAN", "starting_structure": "a calculated one from the Materials Project", "before_relaxation": {"space_group": "Cm", "cell": {"a": 8.755, "b": 5.594, "c": 5.046, "beta": 118.8}, "sites": [["B", "2a", 0, 0, 0], ["B", "2a", 0.1852, 0, 0.6566], ["B", "2a", 0.3833, 0, 0.631], ["B", "2a", 0.6939, 0, 0.8082], ["B", "4b", 0.0248, 0.1625, 0.3239], ["B", "4b", 0.1327, 0.2569, 0.1184], ["B", "4b", 0.2509, 0.2544, 0.5141], ["B", "4b", 0.3566, 0.161, 0.3039], ["C", "2a", 0.1964, 0, 0.9943], ["C", "2a", 0.5729, 0, 0.9228], ["C", "2a", 0.8176, 0, 0.7012]]}}, "notes_on_the_results": {"notes": ["Relaxed B₄C: space group Cm, 15 atoms in the primitive cell, 7.22 Å³ per atom, 2.54 g/cm³", "Neighbours: B1 and B6 have 2 C at 1.58 to 1.76 Å and 4 B at 1.75 to 1.80 Å. B2, B3 and B7 have 1 C at 1.60 to 1.66 Å and 5 B at 1.75 to 1.83 Å. B4 has 2 C at 1.43 Å (179° apart). B5 has 6 B at 1.74 to 1.83 Å. B8 has 5 B (1 at 1.74, 2 at 1.79 and 2 at 1.80 Å) and 1 C at 1.76 Å. C1 has 6 B (1 at 1.66, 1 at 1.73 and 4 at 1.76 Å). C2 and C3 have 4 B at 1.43 to 1.61 Å.", "Formation energy: −0.127 eV per atom, from α-rhombohedral B (space group R-3m) and graphite (space group P6_3/mmc).", "Cohesive energy: 6.60 eV per atom, from free atoms. The elements' own are B 6.19, C 7.61.", "Magnetism: no moments survive from a start with parallel spins.", "Band gap (r²SCAN): 3.22 eV, indirect, from the zone-boundary point k = (1, 0, 0) to the zone-boundary point k = (0, 0, 0.5). The least direct gap is 3.48 eV, at the zone-boundary point k = (0, 0, 0.5). Here k is in the reciprocal axes of the conventional cell."]}, "run_times": {"this_calculation": ["The learned potential PET-MAD, first guess at the structure, which DFT may not use (15 atoms): 10 s on 4 vCPUs (AMD EPYC).", "r²SCAN single point (15 atoms, 80 k-points, spin-polarised): 24 s on 4 vCPUs (Intel Xeon).", "r²SCAN single point (15 atoms, 392 k-points): 22 s on 16 vCPUs (Intel Xeon).", "r²SCAN relaxation (15 atoms, 80 k-points, 6 steps): 49 s on 4 vCPUs (Intel Xeon).", "r²SCAN single point with band energies (15 atoms, 80 k-points, bands at 151 k-points): 5 s on 16 vCPUs (Intel Xeon).", "r²SCAN single point with band energies (15 atoms, 80 k-points, bands at 22 k-points): 5 s on 4 vCPUs (Intel Xeon).", "Together these used 13 vCPU-minutes."]}}